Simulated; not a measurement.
{"formula": "SmOs2", "space_group": "P6_3/mmc", "property": "surface energy and work function", "of": {"face": "(1 0 -1 1)", "terminations": ["Os, with SmOs at 0.39 Å beneath it as cut", "SmOs, with Sm at 0.71 Å beneath it as cut"]}, "method": {"name": "r²SCAN on a slab", "program": "our DFT code", "known_error": "In our r²SCAN tests, work functions were 0.2 eV too low on average and up to 0.7 (37 faces of 16 crystals), and five elements' mean surface energies within 21% of measurement; compounds' are untested."}, "notes": ["The surface stress is rough: in our test on one face of a metal, it went from 0.8 to 1.9 N/m with the mesh and the thickness.", "The slab's two sides differ, so its energy and stress are their means, and any pair of numbers is in the order of the terminations.", "The slab is bare and stoichiometric. A learned potential (PET-OMat) chose its cut and starting positions, from which r²SCAN relaxed it, with its middle held. A reconstruction may have been missed, and no other thickness was tried.", "The values leave out spin–orbit coupling.", "The remaining notes are on the crystal's structure and ground state.", "Sm is calculated as trivalent, with its 4f electrons held in the core, so their moment and levels are left out. Its PAW file is pslibrary's, regenerated with an added f projector that was set by agreement with VASP.", "The ground state's values with spin–orbit coupling are our DFT code's without it, plus the changes that VASP finds in r²SCAN, since our DFT code can't add it with our PAW files that hold 4f electrons in the core."], "caution": "The crystal's structure or ground state is in some doubt; see the notes after the results.", "structure": {"cell": {"a": 5.298, "c": 9.058}, "sites": [["Sm", "4f", "1/3", "2/3", 0.065], ["Os", "2a", 0, 0, 0], ["Os", "6h", 0.83, 0.66, 0.25]], "relaxed_in": "r²SCAN", "starting_structure": "a calculated one from the Materials Project", "slab": {"atoms": 36, "thickness_A": 12.3, "surface_cell": {"a": 5.3, "b": 10.49, "gamma": 75.4}}}, "values": {"mean_surface_energy_J_per_m2": 2.11, "work_function_eV": [3.45, 2.83], "mean_tensile_surface_stress_averaged_over_directions_N_per_m": 3.4, "outer_atoms_move_out_from_slab_middle_A": [{"Os": -0.41}, {"Sm": 0.01, "Os": -0.3}]}, "ground_state": {"method": "r²SCAN", "program": "our DFT code", "energy_above_hull_meV_per_atom": 0, "magnetic_order_without_4f_moments": "none"}, "notes_on_the_results": {"notes": ["The cut breaks 31.6 Sm–Os (3.11 to 3.13 Å), 16.7 Os–Os (2.70 to 2.75 Å) and 9.3 Sm–Sm (3.28 to 3.35 Å) bonds per nm², for the two new faces together.", "Another cut of this face gives 2.05 J/m².", "The remaining notes are on the crystal's structure and ground state.", "Learned potentials relaxed some other structures of this formula and put them higher, and DFT didn't calculate them, so one may still be lower."]}, "run_times": {"this_property": ["The learned potential PET-OMat, first guess at the structure, which DFT may not use (12 atoms): 8 s on 4 vCPUs (Intel Xeon).", "The learned potential PET-OMat, screening and relaxations of candidate slabs, 3 runs (at most 112 atoms): from 39 s (1 face) to 2.9 min (12 faces) on 16 vCPUs (Intel Xeon), summing to 4.8 min.", "Our DFT code, r²SCAN relaxation in a fixed cell, 5 runs (cell with vacuum): from 35 s (24 atoms, 49 k-points, 6 steps) to 10 min (72 atoms, 16 k-points, 14 steps) on 16 vCPUs (AMD EPYC), summing to 14 min.", "Our DFT code, r²SCAN single point, 10 runs: from 9 s (12 atoms, 968 k-points) to 4.6 min (72 atoms, 36 k-points, cell with vacuum) on 16 vCPUs, summing to 13 min.", "Together these used 8.6 vCPU-hours.", "These runs were for 5 cuts of its faces together."]}}